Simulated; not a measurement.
{"step": "SiH2* → SiH* + H*", "face": "HfSi(210)", "about": "Part of a network of reactions for the thermal atomic layer deposition of HfSi on itself. The slab was cut from the crystal at rev-vdW-DF2's lattice (a = 6.878, b = 3.778, c = 5.234 Å), and is 6.0 Å thick, with its lowest 42% of atoms held and Si outermost. In rev-vdW-DF2 it had the lowest surface energy of 39 endings of 9 low-index faces that aren't polar, each in its smallest cell, at chemical potentials midway between those of the film's equilibria with its two neighbouring solids. In rev-vdW-DF2's tests of this slab with Cl, CO and an adatom, a finer k-mesh than the energies' moved an energy of adsorption by up to 0.004 eV (0.2%), a wider cell (where the site was the same) by 0.009 eV (0.5%), and more held layers by 0.07 eV (4.1%), where the percentages are of those energies' mean size.", "method": "Plane-wave PAW DFT in our DFT code. rev-vdW-DF2 made the structures and vibrations, from starts that learned potentials proposed, and r²SCAN+rVV10, optB88-vdW and RPBE are single points on those structures. optB88-vdW is close kin to rev-vdW-DF2, so their agreement shows little, and RPBE has no dispersion, so it binds large fragments too weakly. A star marks what is adsorbed. Each fragment is alone in its cell on a clean face, where a film that grows is crowded and rough. Energies are electronic, with no zero-point energy unless they say so. The slab is Hf24Si24, with its lowest 20 atoms held, in a cell of 1.07 nm² by 22.5 Å, with a dipole correction. Its k-mesh is 2×2 shifted for structures and 3×3 for energies, which are extrapolated from a Gaussian smearing of 0.2 eV. Each energy had a search for lower electronic states. rev-vdW-DF2's also tested for a magnet, and the other methods have spin only where it found one. Wavenumbers are with the slab held still, so by the reduced mass the stretch of a bond to one of its atoms is too low, by up to about half where that atom is much the lighter. Reactants and products are each at their lowest found, and apart, from runs that aren't among those timed here. Atoms count as bonded within 1.22 times the sum of their covalent radii plus 0.1 Å, and hollows of different stacking aren't told apart.", "search": "The learned potential PET-MAD began 18 scans and 40 guesses with the bonds half made, and refined the lowest, which it also tried at 24 other places. Another learned potential climbed from 32 copies of the lowest tops. DFT tried 3 of the lowest paths, and a lower one may exist. Moves between sites and conformers are taken to be faster than the step. One calculator jumped between all these structures, which is the likely cause of any warning on its trajectory's energy.", "known_errors": ["Against 15 barriers of small molecules on Ru, Rh, Ir and NiAl, derived from measurements (three are those of functionals that match molecular beams, one of them RPBE), the mean absolute error was 0.41 eV (46% of the mean size) in rev-vdW-DF2, 0.50 (55%) in r²SCAN+rVV10, 0.35 (39%) in optB88-vdW and 0.16 (18%) in RPBE. On average rev-vdW-DF2 put the 7 from the gas 0.56 eV (77%) too low, the 5 splittings on the surface 0.29 eV (31%) too low and the 3 recombinations 0.28 eV (22%) too high. In rev-vdW-DF2, 29 differences between them of over 0.2 eV (0.87 on average) were 58% off, and 86% had the right sign. So rev-vdW-DF2 missed our pass mark (0.2 eV and 25%, with differences under 50% off and 85% right in sign). RPBE met it. Trends between faces are barely tested. No measured case had a halogen, a precursor or a large ligand, or was on Mo or a silicide.", "A random 162 steps were searched again on PET-MAD alone, about three times as hard and from another seed. In rev-vdW-DF2 its top was over 0.1 eV lower (about 14% of a typical barrier) in 24, and that much higher in 11. Only 10 of the lower ones were converged saddles that lead to the products, and those were at most 0.5 eV lower.", "As a test of the program alone, VASP made r²SCAN+rVV10 single points on the same structures for 1099 steps of smaller fragments without spin. Its barriers differed from our DFT code's by a mean 0.004 eV (0.6% of their mean size), and by at most 0.03."], "outcome": "The top is a saddle that was converged on DFT's forces, with a negative curvature along its mode. DFT relaxations from its two sides gave the structures before and after it. Those could stop at 0.05 eV/Å, so either may be a shelf and no true minimum.", "top_above_the_reactants_eV": {"rev-vdW-DF2": 0.57, "r²SCAN+rVV10": 0.62, "optB88-vdW": 0.6, "RPBE": 0.58, "range": "0.05 eV, 8% of their mean size (0.05 eV without RPBE)"}, "reaction_energy_eV": {"rev-vdW-DF2": 0.29, "r²SCAN+rVV10": 0.37, "optB88-vdW": 0.31, "RPBE": 0.38, "range": "0.09 eV, 27% of their mean size (0.08 eV without RPBE)", "signs": "agree"}, "rates": {"about": "By transition-state theory, at kT/h over the highest in free energy of the top and the two sides, with no tunnelling, diffusion or count of equivalent paths. Where two fragments meet, a constant is per site, and is to be multiplied by both coverages. The adsorbate's atoms vibrate harmonically on a rigid slab, with imaginary modes and those under 50 cm⁻¹ raised to that, which understates the entropy of what is loosely bound.", "°C": [200, 300, 400], "forward": {"rev-vdW-DF2_zero_point_change_to_the_top_eV": -0.09, "rev-vdW-DF2_prefactor_over_the_top_at_300_°C_per_s": "1.2e+13", "log10_rate_constant_per_s": {"rev-vdW-DF2": [7.9, 8.9, 9.6], "r²SCAN+rVV10": [7.4, 8.5, 9.2], "optB88-vdW": [7.6, 8.6, 9.3], "RPBE": [7.8, 8.8, 9.5], "range": [0.5, 0.4, 0.4], "range_without_RPBE": [0.5, 0.4, 0.4]}}, "backward": {"rev-vdW-DF2_zero_point_change_to_the_top_eV": -0.06, "rev-vdW-DF2_prefactor_over_the_top_at_300_°C_per_s": "1.1e+13", "log10_rate_constant_per_s": {"rev-vdW-DF2": [10.6, 11.1, 11.4], "r²SCAN+rVV10": [10.9, 11.3, 11.6], "optB88-vdW": [10.4, 10.9, 11.3], "RPBE": [11.4, 11.7, 12.0], "range": [1.0, 0.8, 0.7], "range_without_RPBE": [0.5, 0.4, 0.3]}}}, "in_rev-vdW-DF2": {"apart": {"SiH2*": "Si to 2 Hf and 1 Si; H to 1 Hf", "H*": "H to 2 Hf", "SiH*": "Si to 2 Hf and 1 Si; H to 1 Hf"}, "along_the_path": {"before": {"eV_against_the_top_on_the_structures_mesh": -0.47, "parting_Si1–H2_Å": 1.6, "bonded": "Si to 2 Hf and 1 Si; H to 1 Hf"}, "top": {"eV_against_the_top_on_the_structures_mesh": 0.0, "parting_Si1–H2_Å": 2.15, "bonded": "Si to 2 Hf and 1 Si; H to 1 Hf"}, "after": {"eV_against_the_top_on_the_structures_mesh": -0.15, "parting_Si1–H2_Å": 2.95, "bonded": "Si to 2 Hf and 1 Si; H to 2 Hf"}}, "at_the_top": {"bonds_to_the_slab_Å": {"Si1–Si(s)": [2.45], "Si1–Hf(s)": [2.61, 2.71], "H2–Hf(s)": [1.97]}, "own_bonds_Å": {"Si1–H3": 1.5}, "bader_charge_e": -0.72, "bader_charges_e": {"Si1": 0.33, "H2": -0.43, "H3": -0.62}, "work_function_eV": {"clean": 4.4, "with_it": 4.52}, "d_band_centre_of_the_bonded_atoms_when_clean_eV": 1.42, "largest_move_of_a_slab_atom_Å": 0.16, "wavenumbers_cm-1": "739i 168 188 289 411 466 581 1328 2075", "structure_Å": "Si1 0.00 0.00 1.44; H2 -1.08 1.75 0.82; H3 0.55 0.48 2.76; Hf(s) 0.00 1.51 -0.81; Hf(s) -0.61 -1.80 -0.35; Si(s) 1.88 -0.69 0.04"}}, "run_times": ["a search for a fragment's poses with the learned potential PET-MAD (51 atoms): 59 s on 16 vCPUs (Intel Xeon).", "a search for a step's saddles with the learned potential PET-MAD (51 atoms): 500 s on 16 vCPUs (AMD EPYC).", "rev-vdW-DF2 search for a saddle and its ends in our DFT code, with the learned potential PET-MAD choosing the steps (51 atoms): 550 s on 16 vCPUs (Intel Xeon).", "rev-vdW-DF2 relaxation of a slab in our DFT code (48 atoms): 69 s on 16 vCPUs (Intel Xeon).", "rev-vdW-DF2 single point on a slab in our DFT code, with a search for lower electronic states, 3 runs (48 to 51 atoms): 25 to 254 s each on 16 vCPUs (AMD EPYC, Intel Xeon).", "r²SCAN+rVV10 single point on a slab in our DFT code, with a search for lower electronic states, 2 runs (48 to 51 atoms): 78 to 90 s each on 16 vCPUs (AMD EPYC).", "optB88-vdW single point on a slab in our DFT code, with a search for lower electronic states, 2 runs (48 to 51 atoms): 50 to 60 s each on 16 vCPUs (AMD EPYC).", "RPBE single point on a slab in our DFT code, with a search for lower electronic states, 2 runs (48 to 51 atoms): 24 to 53 s each on 16 vCPUs (AMD EPYC, Intel Xeon).", "searches for saddles and their ends with a learned potential, and not DFT (51 atoms): 12 s on one shared H100.", "rev-vdW-DF2 force constants of an adsorbate by finite differences in our DFT code (51 atoms): 319 s on 16 vCPUs (Intel Xeon)."]}